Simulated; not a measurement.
{"formula": "Ti2Te2S", "space_group": "P2_1/m", "property": "magnetocrystalline anisotropy and orbital moments", "method": {"name": "r²SCAN with spin–orbit coupling, in the projected form, by second variation, summed by tetrahedra, without the spins' canting", "program": "dft", "known_error": "On 20 ferromagnetic metals in our tests, given their measured structures and orders, it had the measured easy direction for 16 and the anisotropy constant within a factor of two for 10, but another order can reverse its sign. r²SCAN has no unique form for spins that can tilt. On 60 random magnets with small cells, in the DFT code but with smearing, older PAW data and coarser k-meshes, the spin–orbit part in its multicollinear form, which we trust less, differed from the projected form's by a median of 21%, and had the other sign for 6."}, "notes": ["The anisotropy is for 0 K, and includes the dipolar energy. We haven't tested the orbital moments against measurements.", "The remaining notes are on the crystal's structure and ground state.", "Without a U, r²SCAN can turn an insulating sulfide or selenide with moments into a metal, as r²SCAN did GaV₄S₈ in our tests, though most such metals had no gap in HSE06 either.", "r²SCAN can give a metal moments that are too large, or that the real one lacks, and can choose the wrong order."], "caution": "The crystal's structure or ground state is in some doubt; see the notes after the results.", "values": {"anisotropy_constant_MJ_per_m3": 0.046, "anisotropy_energy_meV_per_magnetic_atom": 0.017, "easy_axis": "b", "hard_axis": "[−0.95 0 1]", "direction_is_clear_of_the_k_point_error": false, "orbital_moments_μB": {"spins along b": {"Ti1": -0.016, "Ti2": -0.005, "Te1": 0.005}, "spins along [1 0 0.56]": {"Ti1": -0.01, "Ti2": -0.008, "Te1": 0.003}}}, "structure": {"cell": {"a": 6.743, "b": 3.758, "c": 9.799, "beta": 109.01}, "sites": [["Ti", "2e", 0.1403, 0.25, 0.1674], ["Ti", "2e", 0.3177, 0.25, 0.5079], ["Te", "2e", 0.7314, 0.25, 0.9875], ["Te", "2e", 0.9892, 0.25, 0.6588], ["S", "2e", 0.5055, 0.25, 0.3391]], "relaxed_in": "r²SCAN", "starting_structure": "a calculated one from the Open Quantum Materials Database"}, "ground_state": {"method": "r²SCAN", "program": "dft", "energy_above_hull_meV_per_atom": 47, "magnetic_order": "ferrimagnetic", "kind_of_order_is_decided_in_this_method": false}, "notes_on_the_results": {"notes": ["In the calculated order, spins are parallel out to 3.14 Å, and opposed in all of the Ti1–Ti2 pairs at 3.16 Å and in none of the Ti1–Ti1 pairs at 3.72 Å. An element's sites are numbered as they come in the structure. The real crystal's pattern can be another.", "Spin–orbit coupling is added to the collinear state by second variation. In r²SCAN the spin moments within atomic spheres are Ti1 −0.44, Ti2 0.56 μB.", "The easiest direction comes out as b. Spins along [1 0 0.56] cost 0.0169 meV per magnetic atom more, and along [−0.95 0 1], the hardest, 0.0833. The barrier between the first two is K = 0.046 MJ/m³, to within about 0.028 from the k-points and how they are summed. K is too near its error, so which direction is easier isn't settled.", "In meV per magnetic atom, the energy along [1 0 0.56] less that along b is made of +0.0350 from spin–orbit coupling in second variation with smearing, −0.0203 from removing the smearing and +0.0022 from the dipolar fields between the atoms (without a sample's shape). Half the change in each element's spin–orbit energy is Ti −0.0054, Te +0.0367, S +0.0021. That splits what two elements cause together equally between them, and would add up to the first part if second order were exact. The shares leave out what removing the smearing adds, so they are at best a rough guide to which element causes the anisotropy.", "Orbital moments are means over a site's atoms, projected on orthogonalised (Löwdin) atomic orbitals, in second variation, and positive where parallel to the atom's spin.", "The dipolar part is summed over the spin density of the run without spin–orbit coupling. It leaves out each atom's field on itself, taking an atom to be all the points that lie nearest to it.", "In its projected form, r²SCAN sees the spin density only along the direction that is being tested, so a tilt of the spins away from that direction has no exchange field. Symmetry lets the spins cant when they lie along some of these directions. The projected form leaves out the energy of that canting, which can exceed the whole anisotropy, and reverse its sign.", "The finest k-mesh has 1,440 points. The directions' energies are summed on it by tetrahedra, which have no smearing but converge more slowly with the k-mesh. The density, the spin and orbital moments and the elements' shares have a Gaussian smearing of 0.1 eV. The PAW data and the cutoff, of 396 eV, are the defaults of the DFT code.", "The remaining notes are on the crystal's structure and ground state.", "The magnetic order is undecided, since the lowest states are too close to rank with confidence.", "Against the structure on which the magnetic orders were first compared, the lowest one's relaxation strains the crystal by up to 1.8% and shifts atoms by up to 0.09 Å."]}, "run_times": {"this_property": ["r²SCAN single point (10 atoms, 180 k-points, spin-polarised): 32 s on 8 vCPUs (Intel Xeon).", "NumPy and SciPy, dipolar sum over the spin density: 6 s on 8 vCPUs (Intel Xeon).", "r²SCAN single point with force-theorem magnetic anisotropy, continued from the converged state (10 atoms, 180 k-points, 1,440-point k-mesh for the non-self-consistent bands, spin-polarised): 3.9 min on 8 vCPUs (Intel Xeon).", "Together these used 36 vCPU-minutes."]}}